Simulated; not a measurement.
{"formula": "Mg3Pd12Zn", "space_group": "P4/mmm", "property": "orbital make-up of the electronic states", "method": {"name": "r²SCAN, with Löwdin's projections of the states", "program": "our DFT code", "known_error": "In our tests on 61 crystals, our DFT code and VASP agreed within 0.05 eV on a centre and 1 point on a share nine times in ten, but another choice of orbitals often changes a share by 10 to 60% of itself, and typically moves a centre by 0.1 eV, or by 0.3 for an early metal's d and 0.7 for a metal's p."}, "notes": ["Our DFT code projects the states on free atoms' orbitals, made orthogonal by Löwdin's method, and our own script averages over energy, so counts and shares are approximate.", "A shell's centre is the mean energy of the middle 80% of its filled states, over all its element's atoms, and its marks are the means around their 10% and 90% points. Its count includes its share of the bonds, so a formally empty shell has one too.", "In our tests against measurement (in arXiv:1505.05245 and arXiv:2007.11150), r²SCAN put the d states of Zn and Cd 1.6 to 3.2 eV too high.", "Energies are from the Fermi level, and states are counted down to −12 eV, or −17 for Zn 3d. A shell may have gaps between its marks, so its centre is a mean and needn't be a level. Weight in a distant band can pull a mark far out, and the centre too.", "Densities of states are of both spins, and are converged to about 5%, except beside narrow peaks and in dips. Those at the Fermi level are averaged over about 0.1 eV, so beside a steep edge they take in its tail.", "The rest of the states lies in shells that aren't named, such as most elements' outer s, or in no orbital, as between the atoms. Most metals' empty p shells aren't projected on, so their neighbours' counts and shares take in part of that weight."], "structure": {"cell": {"a": 3.917, "c": 15.667}, "sites": [["Mg", "1a", 0, 0, 0], ["Mg", "2g", 0, 0, 0.2527], ["Pd", "1c", 0.5, 0.5, 0], ["Pd", "1d", 0.5, 0.5, 0.5], ["Pd", "2h", 0.5, 0.5, 0.252], ["Pd", "4i", 0, 0.5, 0.1262], ["Pd", "4i", 0, 0.5, 0.3788], ["Zn", "1b", 0, 0, 0.5]], "relaxed_in": "r²SCAN", "starting_structure": "a calculated one from the Alexandria database"}, "values": {"filled_shells": {"Pd 4d": {"electrons_per_atom": 9.5, "centre_eV": -2.59, "lower_mark_eV": -4.4, "upper_mark_eV": -0.8}, "Zn 3d": {"electrons_per_atom": 10.0, "centre_eV": -7.0, "lower_mark_eV": -7.1, "upper_mark_eV": -6.4}}, "states_at_the_fermi_level_per_eV_per_atom": 0.95, "mean_states_per_eV_per_atom_in_ranges_from_the_fermi_level": {"−1.5 to 0 eV": 1.34, "−0.3 to 0 eV": 1.07, "0 to 0.3 eV": 0.69, "0 to 1.5 eV": 0.31}, "shares_at_the_fermi_level_percent": {"Pd 4d": 83, "the rest": 17}, "states_at_the_fermi_level_per_eV_per_atom_of_its_element": {"Pd 4d": 1.05, "Zn 3d": 0.012}}, "ground_state": {"method": "r²SCAN", "program": "our DFT code", "energy_above_hull_meV_per_atom": 22, "magnetic_order": "none"}, "notes_on_the_results": {"notes": ["Within 1.5 eV of the Fermi level the density of states, per eV and atom and averaged over about 0.1 eV, is highest (2.60) at −1.45 eV. It stays above half of that from −2.08 to −0.83 eV, which reaches beyond those 1.5 eV. Within 1.5 eV of the Fermi level it is lowest (0.15) at +1.15 eV."]}, "run_times": {"this_property": ["Our DFT code, r²SCAN single point with density of states (16 atoms, 243 k-points, 1,445-point k-mesh for the density of states): 39 s on 16 vCPUs (Intel Xeon)."]}}